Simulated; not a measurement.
{"material": "amorphous Al₈₀Sc₁₂La₈ oxide", "family": "amorphous high-κ oxides", "design": {"base": "Al", "second": "La", "second_percent": 8, "third": "Sc", "third_percent": 12, "fourth": null, "fourth_percent": 0, "nitrogen": 0}, "nominal_atomic_percent": {"Al": 32.0, "La": 3.2, "O": 60.0, "Sc": 4.8}, "method": "One cell of this glass, which learned potentials quenched from the melt and DFT then relaxed. One cell's values scatter about the glass's. Springs kept the hot anions from pairing. So fast a quench leaves more disorder than a real glass has, and the composition may really crystallise or unmix. VASP then calculated the cells in r²SCAN+rVV10 at one k-point, without spin. A cell counts as relaxed if no force is over 0.15 eV/Å. A learned potential proposes how the ions follow a strain or a field, and directions in which it slides are pinned. That can leave one cell's modulus a fifth too high. The moduli are Voigt's averages, an upper bound. Neighbours are counted within 1.32 times the cation's usual distance to its three nearest anions, and their means are over the cations. The mean bond length averages each kind of bond's median. The formation energy is from the elements' crystals and molecules, whose runs had their own cutoff and k-meshes, with no correction. The electrons' responses are plain r²SCAN's. The spectrum is of independent electrons on a finer mesh, with the empty bands raised by HSE06's shift. Tauc's line is fitted where α is 30,000 to 200,000 per cm, and no gap is given where it ends well below the cells' lowest transitions. The index is at 633 nm, from ε∞ in a finite field, with that spectrum's dispersion.", "check_against_measurements": {"summary": "Against measurements on dense films and bulk glasses of oxides and oxynitrides, this method's mean error, and its root-mean-square error in a change, were: density 1% low and 5% (45 cases); Young's modulus 18% low and 21% (29 cases); index 1% high and 3% (34 cases); dielectric constant κ 3% low and 37% (76 cases); Tauc gap 13% low and 23% (31 cases, and 1 with no value). Over amorphous materials of all sorts, they were 1% high and 2% for 50 bond lengths, and 1% high and 13% for 53 coordination numbers. No formation energy or thermal conductivity was compared.", "properties": {"density": {"bar": "met", "least_change_taken_as_resolved": "12%"}, "Young's modulus": {"bar": "missed, with an error in a change of 21% (23% among films), against a bar of 11% and 64% for predicting no change", "least_change_taken_as_resolved": "26%"}, "refractive index": {"bar": "missed, with an error in a change of 4.1% among films, against a bar of 3.5% and 19% for predicting no change", "least_change_taken_as_resolved": "7%"}, "dielectric constant κ": {"bar": "missed, with an error in a change of 37% (45% among films), against a bar of 15% and 90% for predicting no change", "least_change_taken_as_resolved": "57%"}, "Tauc gap": {"bar": "missed, with an error in a change of 23%, against a bar of 9% and 39% for predicting no change", "least_change_taken_as_resolved": "26%"}, "mean bond length": {"bar": "missed, with an error in a change of 2.7% among films, against a bar of 2% and 22% for predicting no change", "least_change_taken_as_resolved": "4%"}, "mean coordination number": {"bar": "missed, with an error in a change of 13% (15% among films), against a bar of 10% and 69% for predicting no change", "least_change_taken_as_resolved": "17%"}}}, "atoms_in_the_cell": {"Al": 32, "La": 3, "O": 60, "Sc": 5}, "density_g_per_cm3": 3.418, "youngs_modulus_gpa": 125.049, "mean_coordination": 4.675, "mean_bond_length_angstrom": 1.917, "formation_energy_ev_per_atom": -3.35, "bulk_modulus_gpa": 95.696, "shear_modulus_gpa": 48.763, "failures": [], "structure_from_the_learned_potential": {"cubic_cell_side_angstrom": 10.609, "positions_angstrom": {"Al": [[6.531, 2.821, 6.089], [7.526, 7.069, 10.399], [1.406, 1.832, 8.487], [3.527, 2.239, 1.081], [1.674, 4.945, 0.048], [2.829, 6.177, 7.864], [4.226, 3.954, 3.673], [3.51, 9.21, 8.529], [8.567, 9.118, 6.273], [5.997, 8.228, 4.873], [2.874, 7.828, 5.697], [6.355, 5.299, 4.415], [10.003, 3.396, 10.056], [9.615, 8.459, 0.766], [8.267, 4.98, 7.997], [7.924, 6.918, 2.57], [10.005, 7.507, 8.443], [3.34, 2.157, 6.055], [1.947, 4.976, 4.817], [8.491, 0.799, 0.434], [7.476, 2.268, 8.53], [8.883, 1.384, 5.47], [5.61, 0.34, 10.032], [1.611, 10.443, 6.427], [1.67, 7.755, 10.443], [5.549, 5.752, 9.327], [10.594, 10.097, 8.905], [4.657, 8.326, 0.49], [6.392, 4.526, 1.385], [2.971, 6.736, 2.547], [0.964, 1.562, 3.952], [6.755, 9.569, 2.138]], "La": [[0.073, 8.575, 3.916], [9.694, 3.756, 2.632], [3.461, 10.004, 3.149]], "O": [[10.195, 2.278, 4.731], [7.211, 6.066, 8.848], [9.707, 2.04, 0.547], [9.556, 7.431, 2.283], [2.356, 7.713, 3.89], [5.542, 3.835, 4.952], [9.079, 7.649, 5.445], [1.402, 8.833, 5.924], [0.441, 0.628, 7.464], [4.336, 8.938, 5.246], [4.211, 5.238, 8.358], [0.009, 4.597, 0.564], [5.555, 4.408, 10.453], [6.812, 9.248, 6.096], [3.22, 8.613, 10.143], [4.192, 7.904, 2.084], [2.9, 3.473, 4.997], [7.479, 2.104, 4.637], [5.16, 9.963, 8.656], [7.962, 1.632, 6.994], [3.457, 7.79, 7.51], [7.803, 4.417, 6.383], [9.567, 10.123, 10.47], [2.957, 5.198, 3.36], [9.661, 6.003, 7.579], [7.249, 1.049, 9.795], [4.996, 1.539, 5.928], [0.839, 8.484, 8.95], [5.483, 5.067, 2.812], [2.806, 0.68, 1.377], [2.125, 6.417, 1.036], [5.686, 10.487, 3.318], [8.019, 5.571, 3.807], [5.665, 7.255, 10.222], [1.248, 0.592, 9.738], [0.862, 10.588, 3.159], [1.741, 6.124, 9.259], [7.795, 0.406, 1.969], [6.903, 8.185, 3.324], [2.904, 2.464, 7.736], [0.245, 5.136, 4.47], [8.503, 3.595, 9.106], [3.097, 10.427, 7.349], [4.441, 2.556, 2.583], [7.724, 8.492, 0.946], [2.368, 6.068, 6.142], [0.624, 3.286, 8.893], [5.506, 9.837, 0.78], [9.294, 7.288, 10.039], [7.501, 5.899, 1.157], [5.737, 6.606, 5.302], [5.989, 2.978, 7.923], [4.636, 1.73, 10.357], [2.836, 3.592, 0.132], [0.782, 8.801, 1.028], [7.374, 3.163, 1.867], [9.295, 9.072, 7.88], [9.309, 10.319, 5.254], [1.044, 2.464, 2.457], [2.194, 1.004, 5.193]], "Sc": [[5.162, 10.314, 6.603], [4.294, 3.28, 9.092], [0.851, 0.61, 1.136], [6.469, 1.743, 3.007], [9.256, 5.717, 5.512]]}}, "structure_relaxed_by_dft": {"cubic_cell_side_angstrom": 10.619, "positions_angstrom": {"Al": [[6.549, 2.838, 6.094], [7.524, 7.08, 10.409], [1.391, 1.821, 8.481], [3.529, 2.25, 1.075], [1.691, 4.971, 0.067], [2.833, 6.185, 7.866], [4.22, 3.959, 3.673], [3.535, 9.222, 8.532], [8.582, 9.12, 6.275], [6.001, 8.23, 4.884], [2.905, 7.839, 5.701], [6.348, 5.309, 4.386], [10.011, 3.397, 10.05], [9.618, 8.471, 0.767], [8.273, 4.98, 8.015], [7.927, 6.94, 2.566], [10.004, 7.514, 8.451], [3.344, 2.155, 6.062], [1.949, 4.977, 4.823], [8.498, 0.805, 0.444], [7.479, 2.268, 8.548], [8.9, 1.379, 5.495], [5.62, 0.35, 10.053], [1.632, 10.451, 6.432], [1.675, 7.77, 10.445], [5.546, 5.764, 9.337], [10.597, 10.1, 8.91], [4.663, 8.346, 0.489], [6.395, 4.535, 1.381], [3.001, 6.742, 2.555], [0.949, 1.549, 3.963], [6.757, 9.587, 2.147]], "La": [[0.093, 8.557, 3.932], [9.707, 3.757, 2.628], [3.468, 10.024, 3.15]], "O": [[10.2, 2.281, 4.741], [7.212, 6.06, 8.865], [9.716, 2.049, 0.545], [9.563, 7.458, 2.294], [2.388, 7.72, 3.897], [5.571, 3.825, 4.92], [9.094, 7.645, 5.456], [1.435, 8.846, 5.917], [0.448, 0.604, 7.462], [4.356, 8.951, 5.256], [4.213, 5.24, 8.359], [0.027, 4.59, 0.548], [5.541, 4.422, 10.468], [6.827, 9.241, 6.103], [3.226, 8.631, 10.148], [4.213, 7.916, 2.087], [2.926, 3.49, 5.019], [7.495, 2.089, 4.664], [5.18, 9.984, 8.672], [7.99, 1.62, 7.023], [3.462, 7.8, 7.52], [7.806, 4.404, 6.404], [9.563, 10.132, 10.478], [2.95, 5.199, 3.359], [9.657, 6.008, 7.594], [7.252, 1.062, 9.823], [5.002, 1.544, 5.925], [0.828, 8.485, 8.959], [5.468, 5.082, 2.798], [2.806, 0.69, 1.371], [2.138, 6.436, 1.048], [5.688, 10.51, 3.325], [8.018, 5.584, 3.806], [5.666, 7.27, 10.229], [1.235, 0.592, 9.744], [0.858, 10.588, 3.164], [1.762, 6.13, 9.279], [7.8, 0.413, 1.98], [6.904, 8.2, 3.334], [2.9, 2.453, 7.746], [0.243, 5.148, 4.476], [8.491, 3.604, 9.132], [3.123, 10.434, 7.347], [4.436, 2.562, 2.58], [7.723, 8.493, 0.963], [2.378, 6.08, 6.141], [0.563, 3.26, 8.833], [5.512, 9.857, 0.787], [9.29, 7.303, 10.047], [7.504, 5.908, 1.161], [5.721, 6.604, 5.292], [5.99, 2.964, 7.926], [4.639, 1.742, 10.366], [2.822, 3.593, 0.123], [0.778, 8.811, 1.011], [7.371, 3.175, 1.891], [9.299, 9.077, 7.886], [9.326, 10.323, 5.258], [1.041, 2.457, 2.469], [2.195, 1.011, 5.195]], "Sc": [[5.2, 10.338, 6.62], [4.296, 3.281, 9.087], [0.857, 0.606, 1.139], [6.46, 1.762, 3.039], [9.256, 5.705, 5.525]]}}, "run_times": ["melt and quench on the learned potential PET-MAD-S 1.6 (with VASP's single points, to correct its pressure), 6 runs (100 atoms): 5,769 to 7,380 s each on 4 vCPUs (AMD EPYC).", "r²SCAN+rVV10 relaxation in VASP, 6 runs (100 atoms): 252 to 2,231 s each on 16 vCPUs (AMD EPYC, Intel Xeon).", "r²SCAN response to a field in VASP, 4 runs (100 atoms): 894 to 1,821 s each on 16 vCPUs (AMD EPYC, Intel Xeon).", "r²SCAN+rVV10 force constants in VASP, 4 runs (100 atoms): 714 to 1,016 s each on 16 vCPUs (AMD EPYC).", "r²SCAN+rVV10 elastic constants in VASP, 6 runs (100 atoms): 773 to 1,970 s each on 16 vCPUs (AMD EPYC, Intel Xeon).", "HSE06 levels in VASP, 4 runs (100 atoms): 121 to 215 s each on 16 vCPUs (AMD EPYC, Intel Xeon).", "r²SCAN optical spectrum in VASP, 4 runs (100 atoms): 420 to 864 s each on 16 vCPUs (AMD EPYC, Intel Xeon)."]}